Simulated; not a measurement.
{"formula": "CuV5O12", "space_group": "C2", "property": "magnetic ordering temperature, exchange couplings and magnons", "method": {"name": "r²SCAN+U (U = 1 eV on V) fit to collinear orders' energies, with a classical Monte Carlo", "program": "The DFT code and UppASD 6.0.2", "known_error": "On oxides and fluorides with a U it was mostly too low, and came within a quarter of the measured ordering temperature for 7 of 9 in our first test but only 1 of 11 in a second, where it gave 0.1 to 2 times the measured one, and it was far too high for a ferromagnetic iodide."}, "notes": ["The couplings are from the energies of collinear orders, with the relaxed crystal held. 12 runs were made, in cells of up to 72 atoms. The k-meshes have 24 to 48 points.", "The Curie–Weiss temperature is much rougher than an ordering temperature, and can have the wrong sign where couplings compete.", "A coupling's neighbours are the number of such pairs that an atom of its first site has, on average.", "With the same couplings, quantum spins S would have mean-field and Curie–Weiss temperatures (S + 1)/S times as large as these classical ones.", "With a U the couplings and magnons may still be too strong. Classical spins order too low, which can hide that in the temperature.", "An element's sites are numbered as they come in the structure.", "The remaining notes are on the crystal's structure and ground state.", "r²SCAN binds monovalent Cu in oxides too weakly against divalent Cu and the metal, by about 0.1 eV for each Cu atom in our test against measurement. So it makes Cu₂O unstable against CuO and Cu, though the real one is stable.", "In our tests on oxides, the gap in r²SCAN with a U missed measured ones by 0.5 eV on average, and was about as often too wide as too narrow.", "r²SCAN+U can choose the wrong magnetic order, or give one to a crystal that really has none."], "caution": "Some of these results are doubtful; see the notes after them.", "values": {"curie_temperature_K": 22, "mean_field_temperature_K": 30, "curie_weiss_temperature_K": 30, "model_keeps_the_order": true, "magnon_bandwidth_meV": 14, "spin_wave_stiffness_meV_Å2": 52, "exchange_stiffness_pJ_per_m": 0.17, "mean_spins_with_what_they_induce_μB": {"V1": 2.0}, "chief_couplings": [{"pair": "V1–V1", "distance_Å": 5.81, "neighbours": 2, "J_meV": 0.63}, {"pair": "V1–V1", "distance_Å": 6.62, "neighbours": 4, "J_meV": 1.42}, {"pair": "V1–V1", "distance_Å": 7.63, "neighbours": 4, "J_meV": 0.19}]}, "structure": {"cell": {"a": 9.858, "b": 8.831, "c": 5.806, "beta": 109.63}, "sites": [["Cu", "2a", 0, 0.9966, 0], ["V", "2b", 0, 0.8258, 0.5], ["V", "4c", 0.1978, 0.4965, 0.4838], ["V", "4c", 0.2063, 0.3143, 0.9979], ["O", "4c", 0.1119, 0.8308, 0.8728], ["O", "4c", 0.121, 0.9877, 0.4283], ["O", "4c", 0.1305, 0.4122, 0.1954], ["O", "4c", 0.1357, 0.6752, 0.4658], ["O", "4c", 0.1457, 0.3914, 0.6949], ["O", "4c", 0.1551, 0.1371, 0.987]], "relaxed_in": "r²SCAN+U (U = 1 eV on V)", "starting_structure": "a calculated one from the Materials Project"}, "ground_state": {"method": "r²SCAN+U", "program": "dft", "energy_above_hull_meV_per_atom": 23, "magnetic_order": "ferromagnetic"}, "notes_on_the_results": {"notes": ["They are fitted to E = −Σ J e·e over pairs of unit vectors, so a positive J favours parallel spins. There are 4 couplings, out to 8.8 Å, which take in those of longer bonds. Of the couplings, 1 is too small to tell from none, and taken as none. The fit misses the energies by 0.19 meV per spin, where those energies span 7.1 meV per spin. So large a misfit could hide weak couplings that matter, so the results are rough.", "All of one atom's couplings add up to: V1 +7.68 meV.", "In the model this order is stable against every small turn, so no spiral, canting or other order lies lower.", "The magnons are from linear spin-wave theory without anisotropy. Their stiffness is the geometric mean of three principal values that run from 30 to 75 meV Å².", "The remaining notes are on the crystal's structure and ground state.", "The crystal's relaxation began in space group C2 with 36 atoms in the primitive cell, and ended within 0.03 Å of a smaller cell in that group."]}, "run_times": {"this_property": ["r²SCAN+U single point, 12 runs (spin-polarised): from 43 s (36 atoms, 48 k-points) to 5.1 min (72 atoms, 24 k-points) on 16 vCPUs (AMD EPYC), summing to 29 min.", "UppASD, classical Heisenberg Monte Carlo temperature scan with the model's ground state and spin waves (2 spins and 10 couplings per cell, supercells of some thousands of spins): 16 s on 16 vCPUs (Intel Xeon).", "Together these used 7.8 vCPU-hours."]}}